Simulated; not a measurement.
{"formula": "K2NpIr3O12", "space_group": "R-3m", "property": "Mössbauer parameters", "of": {"nucleus": "237Np"}, "method": {"name": "r²SCAN", "program": "dft", "known_error": "In our tests its isomer shifts missed 6 measured ones by 6 mm/s on average, of a range of 92."}, "notes": ["The parameters are for atoms at rest. They are calculated with harder PAW data than usual. Velocities are for the γ ray of 59.54 keV. The coupling is eQVzz, for the ground level's tabulated quadrupole moment Q of +3886 mb (Stone, IAEA, INDC(NDS)-0833, 2021).", "The isomer shift is against NpAl₂, from the density at the nucleus by a straight line that is fitted to the measured shifts of 6 sites. So few sites, of which only one is in a metal, make the known error itself unsure. The one of Np(VI) was missed by 16 mm/s when it was left out of the fit. We haven't compared this nucleus's calculated couplings with measured ones.", "Spin–orbit coupling is left out, which can move the gradients at and beside Np and Ir. In our tests it moved some heavy elements' by next to nothing, and Bi's in Bi₂Se₃ by over half.", "The gradients are those of the magnetic state, whose order, uneven filling of the orbitals or slight distortion can give a site a gradient or an asymmetry that the structure's symmetry forbids.", "The line was fitted to shifts from −57 to +35 mm/s, so one outside that range may be further off.", "The remaining notes are on the crystal's structure and ground state.", "A partly filled 5f shell has several states in r²SCAN, and a calculation can end in one that is up to 0.1 eV per atom above the lowest, with another gap and another ranking of the magnetic orders.", "The ground state's moments on neptunium are the spins alone, without the orbital moments that spin–orbit coupling brings. The real moments on neptunium, and their order, may be quite different, or they may vanish.", "r²SCAN puts the filled 5f levels of neptunium too high and the empty ones too low, which can close a gap, and then makes its magnetic order unreliable.", "Without a U, r²SCAN can turn an insulating oxide or halide with moments into a metal.", "r²SCAN can give a metal moments that are too large, or that the real one lacks, and can choose the wrong order."], "caution": "The crystal's structure or ground state is in some doubt; see the notes after the results.", "values": {"sites": {"Np": {"isomer_shift_mm_per_s": -59, "quadrupole_coupling_mm_per_s": null}}}, "structure": {"cell": {"a": 7.132, "c": 18.448}, "sites": [["K", "6c", 0, 0, 0.3885], ["Np", "3a", 0, 0, 0], ["Ir", "9d", 0.5, 0, 0.5], ["O", "18h", 0.1318, 0.8682, 0.1822], ["O", "18h", 0.1377, 0.8623, 0.9374]], "relaxed_in": "r²SCAN", "starting_structure": "a calculated one from the Alexandria database"}, "ground_state": {"method": "r²SCAN", "program": "dft", "energy_above_hull_meV_per_atom": 51, "magnetic_order": "ferrimagnetic", "kind_of_order_is_decided_in_this_method": false}, "notes_on_the_results": {"notes": ["At Np the calculation gives a quadrupole coupling eQVzz of +31.63 mm/s, from Vzz = +16.2 along c and η = 0.09, with Vzz in 10²¹ V/m².", "No quadrupole coupling is given as a value, since the f shell may be partly filled, and this calculation can't be relied on for which of its orbitals are filled.", "No hyperfine field is given, since at Np it usually comes mostly from the 5f electrons' orbital moment, which needs spin–orbit coupling.", "The remaining notes are on the crystal's structure and ground state.", "The magnetic order is undecided, since the orders that were compared may have ended in different structures or states.", "In its magnetic order, a distortion strains the crystal by up to 0.3% and shifts atoms by up to 0.04 Å, which is averaged out in the structure that is given.", "The ground state leaves out spin–orbit coupling, which is strong on Ir, and can change or remove the moments, and with them the order and any gap.", "A further run with spin–orbit coupling ended with markedly other moments than the ground state's, which may or may not be the coupling's doing."]}, "run_times": {"this_property": ["r²SCAN single point with electric field gradients, 2 runs (18 atoms, spin-polarised, 800 eV cutoff): 1.8 min (7×7×7 k-mesh) and 3.5 min (9×9×9 k-mesh) on 16 vCPUs (AMD EPYC)."]}}